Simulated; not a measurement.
{"formula": "BaAg2SiTeS3", "space_group": "Cm", "property": "band gap under pressure", "method": {"name": "r²SCAN+rVV10, from cells of slightly less and more volume with the shape and atoms relaxed, at 0 K", "program": "dft", "known_error": "In our tests of r²SCAN on nine mostly stiff crystals without moments, the gap's dE/d ln V was on average 1.0 eV from the measured one and its dE/dP 7 meV per GPa, though a soft crystal's error per GPa can be many times that."}, "notes": ["The slopes leave out spin–orbit coupling, which can change them.", "The remaining notes are on the crystal's structure and ground state.", "r²SCAN+rVV10 puts Cu's and Ag's filled d levels too high, so such a compound's gap is typically 0.6 to 1.1 eV too narrow, and can close."], "caution": "Some of these results are doubtful; see the notes after them.", "structure": {"cell": {"a": 8.259, "b": 9.503, "c": 6.393, "beta": 127.74}, "sites": [["Ag", "4b", 0, 0.2384, 0], ["Ba", "2a", 0.4866, 0, 0.4561], ["Si", "2a", 0.0443, 0, 0.5318], ["Te", "2a", 0.6852, 0, 0.1067], ["S", "2a", 0.0478, 0, 0.8669], ["S", "4b", 0.1769, 0.1863, 0.5141]], "relaxed_in": "r²SCAN+rVV10", "starting_structure": "a calculated one from the Open Quantum Materials Database"}, "values": {"gap_slope_with_pressure_meV_per_GPa": -56.2, "gap_slope_with_log_volume_eV": 2.33, "least_direct_gap_slope_with_log_volume_eV": 4.74, "hydrostatic_bulk_modulus_GPa": 41.5}, "ground_state": {"method": "r²SCAN+rVV10", "program": "dft", "energy_above_hull_meV_per_atom": 87, "band_gap_eV": 1.24, "band_gap_with_spin_orbit_eV": 1.23, "magnetic_order": "none"}, "notes_on_the_results": {"notes": ["With 2% less and more volume (steps of 0.02 in ln V), and the shape and atoms relaxed, the pressure changes by +0.87 and −0.79 GPa, which is a bulk modulus of 41.5 GPa. Each 1% of volume changes a by 0.76%, b by 0.15% and c by 0.23%, and the angles too.", "The r²SCAN+rVV10 gap changes by −46 meV when squeezed and by +47 meV when stretched, so dE/d ln V is 2.33 eV and dE/dP is −56.2 meV per GPa.", "The least direct gap changes by −94 meV when squeezed and by +96 meV when stretched, so its dE/d ln V is 4.74 eV and its dE/dP is −114.1 meV per GPa.", "Its elastic constants didn't settle whether the structure is mechanically stable, and these results are for it with its symmetry kept."]}, "run_times": {"this_property": ["r²SCAN+rVV10 relaxation in a fixed cell, 7 runs (8 atoms, 192 k-points): from 19 s (4 steps) to 47 s (7 steps) on 16 vCPUs (Intel Xeon), summing to 3.5 min.", "r²SCAN+rVV10 single point with band energies, 3 runs (8 atoms, 48 k-points, bands at 60 k-points): 20 s each on 4 vCPUs (Intel Xeon), summing to 60 s.", "Together these used 60 vCPU-minutes."]}}